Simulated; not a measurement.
{"formula": "ScHf6N8", "space_group": "Fm-3m", "property": "phonon spectrum", "method": {"name": "harmonic phonons by finite displacements in r²SCAN", "program": "The DFT code for the forces and phonopy 4.13 for the interpolation, with our own scripts for the force constants and sums", "known_error": "In our tests on crystals that r²SCAN makes metals without moments, the entropy at 298 K was typically 2% from the measured one and at worst 13% too low (13 crystals), the highest optical frequency at Γ, without any longitudinal shift, typically 4% and at worst 14% (14), and the zone's boundary wasn't tested."}, "notes": ["The force constants are from frozen waves at 3 distinct wavevectors, on a superlattice that is at least 12 Å across.", "The electrons are smeared by 0.15 eV, which weakens any anomaly that comes from the Fermi surface.", "The sums over the modes are given whether or not the crystal survives to each temperature, and leave out anharmonicity, thermal expansion and the electrons' part.", "The k-points can move a metal's low modes far: in our tests a denser mesh raised one by half in one metal, and made a large imaginary one real in another.", "An instability that the Fermi surface causes between the calculated wavevectors could be missed, as could a weak one to a uniform strain.", "The Debye temperature is that of a Debye spectrum with the same mean frequency, and can lie far from the usual one, which rests on the sound waves.", "The dispersion's lines are in the reciprocal axes of the conventional cell, and run from Γ up to the wave that doubles the primitive cell. A point with * is interpolated, which is least sure for the lowest branches, and can make a real mode imaginary.", "The values leave out spin–orbit coupling."], "structure": {"cell": {"a": 8.97}, "sites": [["Sc", "4a", 0, 0, 0], ["Hf", "24d", 0, 0.25, 0.25], ["N", "8c", 0.25, 0.25, 0.25], ["N", "24e", 0.2425, 0, 0]], "relaxed_in": "r²SCAN", "starting_structure": "a calculated one from the Alexandria database"}, "values": {"has_imaginary_modes": false, "highest_frequency_cm-1": 632, "optical_frequencies_at_gamma_cm-1": [79, 79, 79, 139, 139, 139, 142, 142, 177, 177, 177, 186, 186, 186, 248, 320, 320, 320, 441, 441, 441, 472, 472, 472, 472, 472, 486, 486, 486, 517, 517, 517, 553, 553, 553, 560, 560, 560, 603, 632, 632, 632], "frequencies_at_zone_boundary_cm-1": {"X": [77, 96, 96, 112, 112, 113, 116, 120, 126, 126, 137, 137, 147, 170, 179, 180, 180, 211, 304, 304, 311, 421, 421, 430, 430, 432, 470, 481, 481, 484, 503, 503, 503, 508, 508, 522, 525, 530, 530, 532, 532, 550, 570, 570, 572], "L": [84, 84, 95, 102, 102, 130, 144, 144, 144, 157, 157, 164, 164, 170, 174, 174, 216, 220, 309, 317, 317, 446, 446, 457, 457, 472, 485, 489, 489, 501, 501, 524, 530, 530, 533, 540, 540, 547, 548, 556, 569, 569, 577, 577, 584]}, "dispersion_cm-1": {"(ζ, 0, 0)": {"ζ = 0": [0, 0, 0, 79, 79, 79, 139, 139, 139, 142, 142, 177, 177, 177, 186, 186, 186, 248, 320, 320, 320, 441, 441, 441, 472, 472, 472, 472, 472, 486, 486, 486, 517, 517, 517, 553, 553, 553, 560, 560, 560, 603, 632, 632, 632], "ζ = 1/2*": [56, 56, 81, 90, 90, 102, 133, 139, 139, 145, 153, 165, 165, 169, 183, 183, 196, 228, 315, 315, 319, 442, 442, 460, 464, 464, 466, 469, 479, 479, 479, 506, 512, 512, 518, 542, 544, 550, 550, 552, 552, 592, 595, 605, 605], "ζ = 1": [77, 96, 96, 112, 112, 113, 116, 120, 126, 126, 137, 137, 147, 170, 179, 180, 180, 211, 304, 304, 311, 421, 421, 430, 430, 432, 470, 481, 481, 484, 503, 503, 503, 508, 508, 522, 525, 530, 530, 532, 532, 550, 570, 570, 572]}, "(ζ, ζ, 0)": {"ζ = 0": [0, 0, 0, 79, 79, 79, 139, 139, 139, 142, 142, 177, 177, 177, 186, 186, 186, 248, 320, 320, 320, 441, 441, 441, 472, 472, 472, 472, 472, 486, 486, 486, 517, 517, 517, 553, 553, 553, 560, 560, 560, 603, 632, 632, 632], "ζ = 1/2*": [76, 80, 92, 96, 96, 126, 133, 133, 141, 156, 156, 160, 160, 171, 183, 183, 195, 217, 313, 314, 317, 444, 455, 456, 456, 462, 473, 480, 480, 492, 496, 507, 517, 519, 528, 539, 542, 544, 547, 552, 556, 570, 573, 586, 586], "ζ = 1": [77, 96, 96, 112, 112, 113, 116, 120, 126, 126, 137, 137, 147, 170, 179, 180, 180, 211, 304, 304, 311, 421, 421, 430, 430, 432, 470, 481, 481, 484, 503, 503, 503, 508, 508, 522, 525, 530, 530, 532, 532, 550, 570, 570, 572]}, "(ζ, ζ, ζ)": {"ζ = 0": [0, 0, 0, 79, 79, 79, 139, 139, 139, 142, 142, 177, 177, 177, 186, 186, 186, 248, 320, 320, 320, 441, 441, 441, 472, 472, 472, 472, 472, 486, 486, 486, 517, 517, 517, 553, 553, 553, 560, 560, 560, 603, 632, 632, 632], "ζ = 1/4*": [61, 61, 86, 88, 88, 93, 136, 144, 144, 147, 147, 173, 173, 180, 180, 181, 196, 236, 317, 319, 319, 443, 443, 470, 470, 471, 472, 480, 480, 486, 491, 491, 516, 516, 518, 553, 553, 553, 556, 556, 557, 596, 603, 613, 613], "ζ = 1/2": [84, 84, 95, 102, 102, 130, 144, 144, 144, 157, 157, 164, 164, 170, 174, 174, 216, 220, 309, 317, 317, 446, 446, 457, 457, 472, 485, 489, 489, 501, 501, 524, 530, 530, 533, 540, 540, 547, 548, 556, 569, 569, 577, 577, 584]}}, "density_of_states": {"bin_width_cm-1": 40, "percent_of_modes": [0, 2, 10, 14, 12, 2, 0, 7, 0, 0, 2, 14, 12, 18, 7, 1]}, "mean_frequency_cm-1": 350, "mean_frequency_by_element_cm-1": {"Sc": 333, "Hf": 146, "N": 506}, "debye_temperature_of_the_mean_frequency_K": 672, "widest_gap_cm-1": 101, "branch_groups": [{"branches": 18, "range_cm-1": [0, 248], "kinetic_energy_percent": {"Hf": 98}}, {"branches": 3, "range_cm-1": [304, 320], "kinetic_energy_percent": {"Sc": 71, "N": 21}}, {"branches": 24, "range_cm-1": [421, 632], "kinetic_energy_percent": {"N": 97}}], "zero_point_energy_meV_per_atom": 65.2, "vibrational_free_energy_meV_per_atom": {"50 K": 65, "100 K": 63, "200 K": 54, "298 K": 37, "600 K": -51, "1000 K": -223}, "vibrational_entropy_J_per_K_mol_atoms": {"50 K": 1.4, "100 K": 5.3, "200 K": 13.1, "298 K": 20.0, "600 K": 35.0, "1000 K": 47.2}, "isochoric_heat_capacity_J_per_K_mol_atoms": {"50 K": 3.4, "100 K": 8.0, "200 K": 15.0, "298 K": 19.1, "600 K": 23.2, "1000 K": 24.3}, "isochoric_specific_heat_at_298_K_J_per_g_K": 0.234, "mean_on_site_force_constant_N_per_m": {"Sc": 313, "Hf": 258, "N": 215}, "rms_displacement_along_one_axis_at_298_K_Å": {"Sc": 0.05, "Hf": 0.054, "N": 0.059}, "rms_displacement_along_one_axis_at_0_K_Å": {"Sc": 0.035, "Hf": 0.027, "N": 0.05}}, "ground_state": {"method": "r²SCAN", "program": "dft", "energy_above_hull_meV_per_atom": 28, "magnetic_order": "none"}, "notes_on_the_results": {"notes": ["The zone's boundary is listed only where a wave doubles the cell. The softest mode there has 100% of its kinetic energy on Hf, and moves the atoms mostly across the wavevector. Hf moves furthest."]}, "run_times": {"this_property": ["r²SCAN single point (15 atoms, 8×8×8 k-mesh): 28 s on 4 vCPUs (Intel Xeon).", "r²SCAN single point, 17 runs: from 28 s (15 atoms, 8×8×8 k-mesh) to 4.3 min (30 atoms, 256 k-points) on 16 vCPUs, summing to 29 min.", "phonopy, phonon spectrum and thermal properties from given force constants (15 atoms): 2 s on 4 vCPUs (Intel Xeon).", "phonopy, phonon density of states from given force constants (15 atoms): 2 s on 4 vCPUs (Intel Xeon).", "phonopy, phonon dispersion from given force constants (15 atoms): 2 s on 4 vCPUs (Intel Xeon).", "Together these used 7.8 vCPU-hours."]}}